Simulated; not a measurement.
{"formula": "La4Co2Pd", "space_group": "I-42d", "property": "plasma frequency and Fermi velocity", "method": {"name": "r²SCAN", "program": "The DFT code and BoltzTraP2 26.3.1", "known_error": "In our tests on 28 metals, its plasma frequencies missed the measured ones by 13% in the median and were mostly too high, most of all in the magnets Fe and FeSn, at 1.7 and 2.6 times the measured."}, "notes": ["BoltzTraP2 interpolated the bands from 163 irreducible k-points. The sums over the Fermi surface are at 300 K, without spin–orbit coupling. The plasma frequency is Drude's, unscreened. All electrons are taken to have one mean free path λ, which isn't calculated. Correlations that make electrons heavier are left out.", "The remaining notes are on the crystal's structure and ground state.", "r²SCAN puts the magnetic metals Cr, Fe and Co too low in energy beside many of their compounds, so one that has been made can seem unstable, most of all where that element is among its competing phases."], "values": {"plasma_frequency_eV": 1.48, "rms_fermi_velocity_1e5_m_per_s": 2.67, "resistivity_times_mean_free_path_1e-16_ohm_m2": 73.0, "lowest_plasma_frequency_eV": 1.27, "highest_plasma_frequency_eV": 1.57, "resistivity_times_mean_free_path_along_best_axis_1e-16_ohm_m2": 71.5, "resistivity_times_mean_free_path_along_worst_axis_1e-16_ohm_m2": 76.3}, "structure": {"cell": {"a": 9.128, "c": 8.424}, "sites": [["La", "16e", 0.0566, 0.1936, 0.3363], ["Co", "8d", 0.3708, 0.25, 0.125], ["Pd", "4a", 0, 0, 0]], "relaxed_in": "r²SCAN", "starting_structure": "a calculated one from the Alexandria database"}, "ground_state": {"method": "r²SCAN", "program": "dft", "energy_above_hull_meV_per_atom": 117, "magnetic_order": "none"}, "notes_on_the_results": {"notes": ["The plasma frequency is 1.57 eV in the ab plane and 1.27 along c, with a root mean square of 1.48. On their own k-mesh, these sums have 0.29 states per eV and atom at the Fermi level.", "The resistivity times λ is 71.5 × 10⁻¹⁶ Ω m² in the ab plane and 76.3 along c, with a harmonic mean of 73.0."]}, "run_times": {"this_property": ["r²SCAN single point with band energies, 5 runs (14 atoms, 5×5×5 k-mesh): from 18 s (bands at 66 k-points) to 58 s (bands at 320 k-points) on 16 vCPUs, summing to 3.1 min.", "BoltzTraP2, band interpolation and Boltzmann transport, 3 runs (14 atoms, 8 bands): from 3 s (30 irreducible k-points) to 3 s (163 irreducible k-points) on 4 vCPUs (Intel Xeon), summing to 9 s.", "Together these used 50 vCPU-minutes."]}}